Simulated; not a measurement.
{"material": "amorphous SiO₂/largely crystalline HfO₂ with an oxide layer of 50% Nd and 50% W", "family": "dipole layers between amorphous silica and largely crystalline hafnia", "design": {"dopant": "W", "codopant": "Nd", "share": 50}, "added_cations_1e14_per_cm2": {"Nd": 3.63, "W": 3.63}, "method": "Learned potentials made this structure. NEP89 quenched the two films, and PET-MAD relaxed them, and then, with every mass set to 25 u, melted the middle of the stack at 5000 K, held it at 3200 K for 4.5 ps, cooled it to 1400 K in 9 ps and then to 100 K, and relaxed it. r²SCAN in our DFT code at 500 eV (PAW, Γ point, dipole correction) then relaxed it for up to 12 steps, towards 0.12 eV/Å. Atoms tagged 0 stayed where the potentials put them, and those tagged 2 moved as one body. The undoped stacks' and crystalline oxides' values were calculated beforehand in our DFT code, with the same PAW files. A threshold shift is the vacuum step of a blank, which is the same stack with a layer of HfO₂, less this stack's. The learned potential is poor for open 4f shells, so it melted La in place of Nd, and only the DFT relaxation tells the two apart. There Nd is trivalent, with its 4f electrons held in the core, so their levels are left out of the gap.", "check_against_measurements": "This method missed its check: for six elements, differences between mean shifts were 0.32 V off, where 0.25 was allowed and predicting no change gives 0.44. That supports a large change's direction, and not its size. The other quantities are unchecked. No measured shift was compared for Nd. No measured shift was compared for W.", "limits": "There is no silicon channel, gate metal or fixed charge, and the layer was put at the interface by hand. The potentials have no explicit long-range electrostatics. PET-MAD's energies favour large dipoles more than r²SCAN's do, so it probably exaggerates differences between layers. The slab's free faces can set its gap. The melt's height is fixed by an assumed volume for each oxide, which the added thickness mostly repeats.", "note": "This is one small glass. Its step scatters from glass to glass by 0.6 to 1.2 V, depending on the layer, so only the mean of many is a prediction. A state's shares are as our DFT code divides it among the atoms, and another division would give other shares.", "caution": "Some of these results are doubtful; see the notes after them.", "zero_of_the_shifts": "The blank only adds HfO₂ to HfO₂, which should shift nothing, yet its vacuum step lies 0.26 ± 0.05 V from that of the stack with no layer, for an unknown cause. So the zero of these shifts is unsure by about that much, and those from the blank were mostly more negative than the measured ones.", "threshold_shift_of_all_cells_V": {"mean": -0.322, "standard_error": 0.081, "cells": 128, "mean_from_the_stack_with_no_layer": -0.058}, "r2SCAN": {"vacuum_step_hafnia_less_silica_eV": -2.217, "slab_gap_eV": 2.51, "highest_filled_state_shares": {"O": 0.95, "Si": 0.03, "Hf": 0.0, "Nd": 0.02, "W": 0.01}, "lowest_empty_state_shares": {"O": 0.37, "Si": 0.0, "Hf": 0.07, "Nd": 0.0, "W": 0.57}, "threshold_shift_V": 0.273, "largest_force_left_eV_per_angstrom": 0.927, "dopants": {"Nd": {"effective_coordination_number": 5.6, "oxygen_bond_angstrom": 2.401, "share_of_its_oxygens_on_Si": 0.46, "share_of_its_oxygens_on_Hf": 0.46}, "W": {"effective_coordination_number": 4.52, "oxygen_bond_angstrom": 1.822, "share_of_its_oxygens_on_Si": 0.11, "share_of_its_oxygens_on_Hf": 0.63}}, "Si_O_Si_bridges": 42, "oxygens_on_one_Si": 12, "O_O_bonds": 0}, "structure_from_the_learned_potentials": {"cell_angstrom": [10.5, 10.5, 30.0], "elements": "O O O O O Si Si O Si Si Si Si O O O O O O Si O O O Si O Si Si O Si Si O O O O O O Si O O O O Si O O O O Si Si Si O O O Si Si Si O O O O O O O Si O O O Si O O Si Si O O Hf Hf O Hf Hf O Hf O O O O O Hf O O O O Hf O O Hf Hf Hf Hf Hf O Hf O O Hf Hf O O O O O O O O Hf O O Hf O Hf O O O O O Hf O O Hf O O O O O Hf O O O O Hf O Hf O O O Hf O O O Nd O O W O O W O O W O O O O Nd Nd O O O Nd O O O W", "tags": "11100010101011010011110001001100010111001110101101010011110111000111000021212112221112111112212111112221211122222222222121111112212221112112122211111111111111111111111111", "positions_angstrom": [[7.56, 0.443, 10.147], [1.002, 8.3, 9.166], [2.421, 4.507, 13.616], [3.056, 2.138, 5.276], [9.836, 2.84, 7.569], [6.588, 8.017, 8.526], [2.248, 3.438, 17.182], [6.633, 6.939, 7.322], [2.601, 8.233, 9.196], [5.746, 5.693, 6.834], [5.678, 2.8, 11.39], [9.728, 3.36, 6.015], [9.531, 9.374, 10.378], [10.099, 0.434, 16.323], [7.892, 8.933, 8.371], [1.898, 3.335, 11.255], [4.562, 0.267, 6.444], [6.863, 2.815, 7.509], [6.397, 7.713, 11.6], [4.985, 0.364, 14.597], [7.243, 3.196, 11.629], [6.464, 7.392, 10.015], [1.737, 2.535, 6.11], [1.404, 1.349, 7.186], [3.181, 6.99, 6.689], [10.079, 5.684, 9.865], [0.522, 5.616, 8.518], [4.098, 9.515, 7.31], [10.225, 7.956, 10.085], [5.077, 7.019, 12.214], [2.936, 9.624, 8.462], [5.341, 8.984, 8.2], [10.031, 4.957, 6.14], [0.954, 8.297, 16.105], [1.696, 6.51, 6.288], [0.944, 2.003, 11.216], [3.266, 8.218, 10.678], [7.844, 8.58, 14.818], [3.284, 7.019, 8.324], [5.412, 4.876, 8.195], [2.947, 4.21, 12.146], [0.587, 1.678, 9.659], [4.478, 3.549, 12.159], [1.871, 3.975, 6.879], [1.789, 0.83, 11.918], [6.883, 3.196, 5.914], [8.313, 7.285, 13.999], [8.843, 3.512, 11.844], [3.531, 8.483, 6.188], [3.06, 5.634, 11.337], [0.426, 2.668, 5.154], [3.484, 7.085, 11.867], [5.512, 3.273, 8.309], [0.095, 1.511, 8.142], [9.34, 4.454, 10.583], [8.812, 4.204, 13.323], [9.117, 6.932, 9.395], [3.586, 2.65, 16.629], [6.562, 4.777, 5.785], [5.531, 1.21, 11.739], [6.089, 9.315, 11.742], [8.606, 10.097, 9.216], [9.449, 0.382, 8.044], [4.343, 6.039, 6.109], [8.344, 2.953, 5.307], [6.889, 0.245, 11.642], [5.419, 2.87, 9.821], [0.988, 2.918, 16.368], [0.892, 5.282, 6.98], [4.426, 1.811, 6.067], [4.299, 2.592, 7.49], [5.72, 2.302, 5.219], [7.385, 1.729, 24.416], [0.496, 2.73, 20.517], [2.132, 0.586, 24.835], [0.361, 7.815, 20.664], [3.885, 1.736, 24.415], [2.244, 1.454, 20.668], [8.838, 0.316, 19.655], [2.129, 5.839, 24.843], [0.382, 2.989, 22.836], [9.132, 8.279, 24.784], [2.463, 0.302, 17.781], [2.083, 3.283, 18.828], [3.812, 3.1, 20.657], [5.637, 0.586, 24.838], [5.773, 1.062, 17.235], [5.627, 9.482, 21.211], [8.372, 1.347, 18.01], [7.454, 2.982, 20.798], [7.33, 4.206, 19.172], [0.38, 5.515, 23.028], [3.88, 6.989, 24.413], [9.658, 2.445, 17.007], [9.133, 9.647, 23.306], [2.328, 5.454, 19.246], [7.219, 8.139, 20.725], [5.653, 3.764, 21.311], [4.04, 0.667, 16.274], [8.673, 2.431, 15.229], [9.13, 5.837, 24.846], [0.382, 1.732, 24.416], [5.634, 9.65, 23.31], [9.235, 1.782, 20.996], [5.632, 5.842, 24.842], [3.379, 7.235, 18.596], [9.843, 6.838, 14.056], [2.005, 4.178, 21.114], [7.385, 0.264, 23.018], [5.632, 3.028, 24.79], [9.133, 3.024, 24.798], [2.132, 9.653, 23.306], [2.129, 8.28, 24.779], [0.381, 8.241, 22.826], [7.383, 6.986, 24.415], [0.381, 0.268, 23.02], [9.132, 4.396, 23.323], [7.392, 2.987, 22.837], [5.628, 8.282, 24.785], [0.701, 9.077, 19.118], [3.883, 8.241, 22.827], [10.067, 3.52, 18.833], [9.083, 5.207, 19.303], [8.829, 6.929, 20.387], [4.902, 9.2, 17.151], [5.641, 0.158, 19.084], [5.729, 6.248, 17.228], [7.387, 8.236, 22.828], [3.881, 5.514, 23.03], [2.251, 6.88, 20.824], [3.886, 0.267, 23.022], [5.632, 4.402, 23.32], [2.134, 3.027, 24.79], [6.325, 3.651, 15.307], [9.186, 4.302, 21.118], [2.422, 5.068, 17.127], [0.38, 6.988, 24.412], [0.395, 6.197, 19.215], [3.942, 8.093, 20.729], [9.131, 0.581, 24.836], [7.518, 5.984, 14.713], [7.384, 5.513, 23.029], [2.129, 4.4, 23.319], [3.884, 2.989, 22.833], [9.206, 9.353, 21.128], [0.31, 6.692, 11.008], [7.436, 0.241, 15.101], [9.961, 2.34, 11.881], [2.71, 7.774, 13.101], [0.738, 9.891, 15.387], [3.8, 9.772, 19.54], [6.996, 1.132, 20.237], [4.44, 7.442, 17.122], [0.318, 1.024, 19.242], [7.71, 7.304, 12.441], [1.918, 10.464, 19.475], [7.783, 0.524, 12.905], [4.174, 4.66, 19.415], [7.336, 9.361, 19.105], [5.606, 7.056, 20.398], [5.553, 3.73, 17.704], [1.453, 6.312, 14.625], [0.026, 9.669, 13.849], [3.594, 7.196, 15.639], [1.989, 9.376, 21.163], [3.481, 10.198, 12.779], [4.718, 1.941, 19.38], [8.739, 4.47, 16.698], [2.422, 0.058, 15.007], [7.954, 4.22, 15.028]]}, "structure_after_r2SCAN": {"cell_angstrom": [10.5, 10.5, 30.0], "elements": "O O O O O Si Si O Si Si Si Si O O O O O O Si O O O Si O Si Si O Si Si O O O O O O Si O O O O Si O O O O Si Si Si O O O Si Si Si O O O O O O O Si O O O Si O O Si Si O O Hf Hf O Hf Hf O Hf O O O O O Hf O O O O Hf O O Hf Hf Hf Hf Hf O Hf O O Hf Hf O O O O O O O O Hf O O Hf O Hf O O O O O Hf O O Hf O O O O O Hf O O O O Hf O Hf O O O Hf O O O Nd O O W O O W O O W O O O O Nd Nd O O O Nd O O O W", "tags": "11100010101011010011110001001100010111001110101101010011110111000111000021212112221112111112212111112221211122222222222121111112212221112112122211111111111111111111111111", "positions_angstrom": [[7.586, 0.454, 10.119], [1.063, 8.31, 9.318], [2.408, 4.442, 13.516], [3.056, 2.138, 5.276], [9.836, 2.84, 7.569], [6.588, 8.017, 8.526], [1.976, 3.283, 16.692], [6.633, 6.939, 7.322], [2.649, 8.23, 9.221], [5.746, 5.693, 6.834], [5.694, 2.756, 11.364], [9.728, 3.36, 6.015], [9.534, 9.371, 10.387], [9.965, 0.331, 15.307], [7.892, 8.933, 8.371], [1.957, 3.349, 11.131], [4.562, 0.267, 6.444], [6.863, 2.815, 7.509], [6.503, 7.692, 11.548], [4.916, 0.176, 14.35], [7.266, 3.131, 11.553], [6.479, 7.338, 9.978], [1.737, 2.535, 6.11], [1.404, 1.349, 7.186], [3.181, 6.99, 6.689], [10.094, 5.676, 9.878], [0.522, 5.616, 8.518], [4.098, 9.515, 7.31], [10.25, 7.946, 10.175], [5.231, 6.956, 12.209], [2.936, 9.624, 8.462], [5.341, 8.984, 8.2], [10.031, 4.957, 6.14], [0.944, 8.289, 15.747], [1.696, 6.51, 6.288], [0.996, 2.023, 11.176], [3.417, 8.201, 10.667], [8.117, 8.602, 14.678], [3.284, 7.019, 8.324], [5.412, 4.876, 8.195], [2.999, 4.172, 12.072], [0.578, 1.683, 9.649], [4.513, 3.492, 12.166], [1.871, 3.975, 6.879], [1.859, 0.85, 11.834], [6.883, 3.196, 5.914], [8.388, 7.262, 13.871], [8.855, 3.465, 11.821], [3.531, 8.483, 6.188], [3.188, 5.601, 11.28], [0.426, 2.668, 5.154], [3.645, 7.025, 11.842], [5.512, 3.273, 8.309], [0.095, 1.511, 8.142], [9.336, 4.441, 10.578], [8.737, 4.11, 13.328], [9.157, 6.946, 9.43], [3.35, 2.473, 16.269], [6.562, 4.777, 5.785], [5.529, 1.152, 11.66], [6.149, 9.285, 11.687], [8.627, 10.084, 9.209], [9.449, 0.382, 8.044], [4.343, 6.039, 6.109], [8.344, 2.953, 5.307], [6.927, 0.235, 11.605], [5.387, 2.862, 9.811], [0.75, 2.756, 15.836], [0.892, 5.282, 6.98], [4.426, 1.811, 6.067], [4.299, 2.592, 7.49], [5.72, 2.302, 5.219], [7.138, 1.41, 23.978], [0.191, 2.54, 20.006], [1.885, 0.267, 24.398], [0.062, 7.516, 20.227], [3.637, 1.417, 23.978], [1.935, 1.189, 20.21], [8.708, -0.114, 19.155], [1.882, 5.521, 24.406], [0.135, 2.67, 22.399], [8.885, 7.96, 24.347], [2.259, 0.058, 17.375], [1.708, 3.123, 18.337], [3.601, 2.845, 20.252], [5.39, 0.267, 24.401], [5.594, 0.975, 16.908], [5.389, 9.246, 20.758], [8.374, 0.481, 17.31], [7.306, 2.672, 20.35], [7.087, 3.845, 18.724], [0.132, 5.196, 22.591], [3.633, 6.671, 23.976], [9.62, 1.896, 16.647], [8.886, 9.328, 22.869], [2.086, 5.219, 18.801], [6.953, 7.791, 20.298], [5.449, 3.457, 20.862], [3.86, 0.493, 15.952], [8.252, 2.521, 15.439], [8.883, 5.519, 24.408], [0.134, 1.413, 23.979], [5.386, 9.332, 22.873], [9.076, 1.394, 20.508], [5.385, 5.523, 24.405], [3.23, 6.979, 18.192], [9.79, 6.557, 14.065], [1.776, 3.893, 20.682], [7.138, -0.055, 22.58], [5.384, 2.709, 24.353], [8.886, 2.705, 24.361], [1.884, 9.334, 22.869], [1.882, 7.962, 24.341], [0.134, 7.922, 22.388], [7.136, 6.668, 23.978], [0.134, -0.051, 22.583], [8.885, 4.078, 22.886], [7.144, 2.668, 22.4], [5.381, 7.963, 24.347], [0.268, 8.919, 18.761], [3.636, 7.923, 22.389], [9.638, 3.172, 18.309], [8.77, 4.98, 18.666], [8.535, 6.6, 19.904], [4.797, 9.064, 16.842], [5.419, -0.142, 18.71], [5.77, 6.134, 17.18], [7.14, 7.917, 22.391], [3.634, 5.195, 22.592], [1.979, 6.621, 20.378], [3.638, -0.051, 22.585], [5.385, 4.083, 22.883], [1.887, 2.708, 24.353], [6.129, 3.914, 15.162], [8.994, 3.942, 20.652], [2.125, 4.924, 16.678], [0.133, 6.67, 23.975], [0.139, 5.876, 18.817], [3.652, 7.825, 20.314], [8.884, 0.262, 24.399], [7.291, 6.137, 14.436], [7.137, 5.195, 22.592], [1.882, 4.081, 22.882], [3.637, 2.67, 22.396], [8.921, 8.996, 20.726], [0.324, 6.64, 11.056], [7.28, 0.13, 15.012], [10.038, 2.36, 11.895], [2.86, 7.707, 13.063], [0.685, 9.657, 14.691], [3.507, 9.503, 19.144], [6.91, 0.895, 19.568], [4.459, 7.244, 16.879], [0.115, 0.864, 18.608], [7.897, 7.368, 12.28], [1.663, 10.234, 19.055], [7.794, 0.56, 12.87], [3.913, 4.354, 18.953], [7.071, 9.0, 18.711], [5.296, 6.763, 20.072], [5.319, 3.427, 17.338], [1.468, 6.237, 14.447], [0.33, 9.058, 13.138], [3.746, 6.788, 15.395], [1.713, 9.1, 20.722], [3.572, 10.119, 12.487], [4.417, 1.585, 19.044], [8.548, 4.969, 16.5], [2.347, -0.069, 14.568], [7.783, 4.434, 14.926]]}, "notes_on_the_results": {"known_limit": "Where our DFT code holds a lanthanide's 4f shell in the core, it uses pslibrary's PAW files with an added f projector. That projector was set by agreement with VASP, so a repeat in VASP isn't wholly independent. "}, "run_times": ["melt and quench of 2 cells with the learned potential PET-MAD, 64 runs (170 atoms): 2,180 to 5,684 s each on 4 vCPUs (AMD EPYC, Intel Xeon).", "r²SCAN relaxation in our DFT code, 128 runs (170 atoms): 143 to 1,262 s each on 16 vCPUs (AMD EPYC, Intel Xeon).", "HSE06 single point in our DFT code, 4 runs (170 atoms): 430 to 771 s each on 16 vCPUs (AMD EPYC, Intel Xeon)."]}